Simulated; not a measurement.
{"formula": "InAlSe2", "space_group": "P-1", "property": "effective masses", "method": {"name": "r²SCAN+rVV10 without spin–orbit coupling or phonons, as the bare bands' conductivity masses, averaged over each edge's carriers at 300 K", "program": "The DFT code and BoltzTraP2 26.3.1", "known_error": "In our tests against HSE06 with spin–orbit coupling, r²SCAN's mean masses were 8% off for the electrons of 12 semiconductors and 13% off for the holes of nine, which were mostly too light."}, "notes": ["A carrier's mass is the harmonic mean over directions.", "The distance to the next band is the least at one k-point, among the states within 0.1 eV of the edge.", "Spin–orbit coupling on its heavy atoms can change the masses markedly.", "Coordinates of k are in the reciprocal axes of the conventional cell."], "caution": "The crystal's structure or ground state is in some doubt; see the notes after the results.", "structure": {"cell": {"a": 6.158, "b": 6.361, "c": 6.974, "alpha": 104.51, "beta": 102.56, "gamma": 118.33}, "sites": [["In", "2i", 0.2138, 0.1931, 0.4006], ["Al", "2i", 0.2534, 0.5153, 0.0002], ["Se", "2i", 0.1461, 0.6483, 0.2987], ["Se", "2i", 0.3254, 0.1712, 0.9962]], "relaxed_in": "r²SCAN+rVV10", "starting_structure": "a calculated one from the Alexandria database"}, "values": {"electron_mass_mₑ": 0.32, "electron_masses_by_direction_mₑ": {"at 16° from [110]": 0.17, "at 9° from the normal to the ab plane": 0.34, "at 16° from a": 1.6}, "electron_density_of_states_mass_mₑ": 0.56, "effective_density_of_conduction_states_at_300_K_per_cm3": 1e+19, "conduction_bottom_at": "zone-boundary point k = (0.5, −0.5, 0.5)", "distance_to_the_next_conduction_band_eV": 1.22, "hole_mass_mₑ": 0.37, "hole_masses_by_direction_mₑ": {"at 21° from b": 0.23, "at 9° from a": 0.31, "at 6° from the normal to the ab plane": 1.9}, "hole_density_of_states_mass_mₑ": 0.51, "effective_density_of_valence_states_at_300_K_per_cm3": 9.2e+18, "valence_top_at": "zone-boundary point k = (0.5, −0.5, 0)", "distance_to_the_next_valence_band_eV": 0.99}, "ground_state": {"method": "r²SCAN+rVV10", "program": "dft", "energy_above_hull_meV_per_atom": 62, "magnetic_order": "none"}, "notes_on_the_results": {"notes": ["The remaining notes are on the crystal's structure and ground state.", "The crystal lies 62 meV per atom above another structure of this formula, one from OQMD in space group I4/mcm.", "At its size, the gap in r²SCAN+rVV10 is typically 20 to 40% too narrow, by our tests, and can be under half the real one."]}, "run_times": {"this_property": ["r²SCAN+rVV10 single point with band energies, 5 runs (8 atoms, 5×5×5 k-mesh): from 11 s (bands at 148 k-points) to 14 s (bands at 320 k-points) on 16 vCPUs (AMD EPYC), summing to 60 s.", "BoltzTraP2, band interpolation and Boltzmann transport (8 atoms, 2 bands, 655 irreducible k-points): 8 s on 4 vCPUs (Intel Xeon).", "Together these used 17 vCPU-minutes."]}}